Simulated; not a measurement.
{"formula": "Ba3NiTa2O9", "space_group": "P-3m1", "property": "band gap", "method": {"name": "HSE06, without phonons or spin–orbit coupling, but for the values that name the coupling", "program": "dft", "known_error": "In our tests on 44 magnetic insulators of 3d metals, HSE06 missed the measured gap, mostly an edge of absorption, by 0.7 eV on average, and was usually too wide."}, "notes": ["Whether the gap is direct is judged in the zone of the magnetic cell, which is twice as large as the crystal's primitive cell and folds its bands.", "Excitations within a partly filled d shell can absorb light far below this gap.", "That is with the moments along c, and is only an estimate, since a magnet's band edges may be other states in the two methods.", "The remaining notes are on the crystal's structure and ground state.", "r²SCAN+U can choose the wrong magnetic order, or give one to a crystal that really has none."], "structure": {"cell": {"a": 5.764, "c": 7.09}, "sites": [["Ba", "1a", 0, 0, 0], ["Ba", "2d", "1/3", "2/3", 0.3387], ["Ni", "1b", 0, 0, 0.5], ["Ta", "2d", "1/3", "2/3", 0.8233], ["O", "3e", 0.5, 0, 0], ["O", "6i", 0.1715, 0.8285, 0.6751]], "relaxed_in": "r²SCAN+U (U = 2.4 eV on Ni)", "starting_structure": "a measured one from the Crystallography Open Database"}, "values": {"band_gap_eV": 4.94, "gap_type": "indirect", "least_direct_gap_eV": 5.16, "band_gap_with_spin_orbit_eV": 4.83, "sizes_of_the_largest_moments_within_atomic_spheres_μB": {"Ni": 1.75}}, "ground_state": {"method": "r²SCAN+U", "program": "dft", "energy_above_hull_meV_per_atom": 0, "band_gap_eV": 3.96, "band_gap_with_spin_orbit_eV": 3.85, "magnetic_order": "antiferromagnetic"}, "notes_on_the_results": {"notes": ["The gap with spin–orbit coupling is HSE06's, less the 0.11 eV that the coupling takes from the gap in r²SCAN+U on this structure."]}, "run_times": {"this_property": ["HSE06 single point with band energies (30 atoms, 16 k-points, bands at 5 k-points, spin-polarised): 11 min on 16 vCPUs (Intel Xeon)."]}}